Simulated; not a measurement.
{"formula": "AgPdTeO6", "space_group": "P-31c", "property": "electric field gradients and quadrupole couplings", "method": {"name": "r²SCAN", "program": "dft", "known_error": "In our tests on 74 crystals, none a known magnet or with a U, 83 quadrupole couplings lay typically 10% from the measured ones, but small ones can be far off, and in four salts with nearly degenerate d orbitals Fe's Mössbauer splittings were mostly 1.6 to 3 times too large."}, "notes": ["The gradients are for atoms at rest. Vzz is the tensor's principal value of largest size. A coupling is the size of eQVzz/h, for the isotope's tabulated quadrupole moment Q (Stone, IAEA, INDC(NDS)-0833, 2021).", "Spin–orbit coupling is left out, which can move the gradients at and beside Te. In our tests it moved some heavy elements' by next to nothing, and Bi's in Bi₂Se₃ by over half.", "The gradients are those of the magnetic state, whose order, uneven filling of the orbitals or slight distortion can give a site a gradient or an asymmetry that the structure's symmetry forbids. Where it makes a site's atoms differ, the largest is given. An NQR line leaves out the hyperfine field of that order, which would split it.", "The remaining notes are on the crystal's structure and ground state.", "Without a U, r²SCAN can turn an insulating oxide or halide with moments into a metal.", "r²SCAN can give a metal moments that are too large, or that the real one lacks, and can choose the wrong order."], "caution": "Some of these results are doubtful; see the notes after them.", "structure": {"cell": {"a": 5.173, "c": 9.505}, "sites": [["Ag", "2b", 0, 0, 0], ["Pd", "2c", "1/3", "2/3", 0.25], ["Te", "2d", "2/3", "1/3", 0.25], ["O", "12i", 0.0071, 0.3672, 0.6372]], "relaxed_in": "r²SCAN", "starting_structure": "a calculated one from the Alexandria database"}, "values": {"sites": {"Ag": {"Vzz_1e21_V_per_m2": -0.94, "asymmetry": 0.0}, "Pd": {"Vzz_1e21_V_per_m2": null}, "Te": {"Vzz_1e21_V_per_m2": 6.47, "asymmetry": 0.0}, "O": {"Vzz_1e21_V_per_m2": -14.8, "asymmetry": 0.19, "Vzz_axis": "at 83° to its shortest bond (to Te)", "isotope": "17O", "quadrupole_coupling_size_MHz": 9.13, "highest_NQR_line_MHz": 2.72}}}, "ground_state": {"method": "r²SCAN", "program": "dft", "energy_above_hull_meV_per_atom": 4, "magnetic_order": "ferromagnetic"}, "notes_on_the_results": {"notes": ["In 10²¹ V/m², Vzz comes out as −3.08 (asymmetry 0.00) at Pd. That isn't given as a value, since it's what is left of large parts that cancel, on which our codes have disagreed.", "By Löwdin's projections, O's p orbital along the axis of Vzz holds 1.88 electrons, and the two across it 1.53 each on average. These counts move charge from anions to cations, so they compare only between sites with like neighbours, and to about 0.03 electron. In our tests such counts followed large changes of a gradient, but not always those of about 10%.", "At Ag and Te, a coarser mesh of k-points may change the gradient by up to a quarter, or by 0.04 × 10²¹ V/m² where it is small.", "The remaining notes are on the crystal's structure and ground state.", "The Ag ions lie on a symmetry axis and, by a rough count from the net moment, may have their d level partly filled. Uniform strains that split it led to no clearly lower state, but no run started from a Jahn–Teller distortion that alternates from ion to ion. So r²SCAN could have missed a gap that needs such a distortion, or an order of the orbitals or charges."]}, "run_times": {"this_property": ["r²SCAN single point with electric field gradients, 2 runs (18 atoms, spin-polarised): 28 s (600 k-points) and 49 s (1,008 k-points) on 16 vCPUs (AMD EPYC).", "r²SCAN single point (18 atoms, 768 k-points, spin-polarised): 55 s on 16 vCPUs (AMD EPYC).", "Together these used 35 vCPU-minutes."]}}